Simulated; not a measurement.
{"formula": "Nb4AlC3", "space_group": "P6_3/mmc", "property": "dilute substitutional solute", "of": {"solute": "Co"}, "method": {"name": "r²SCAN supercell, relaxed in a fixed cell and corrected for its strain", "program": "dft", "known_error": "In pure non-magnetic metals, plain r²SCAN missed 22 measured heats of solution by 0.13 eV on average and up to 0.5, 32 changes of volume by 0.6 Å³ and up to 3.8, with transition metals' the worst, and 18 bindings with a vacancy by 0.07 eV and up to 0.2, and all three heats at saturation were 0.3 to 0.7 eV too high; no compound was checked."}, "notes": ["Those differ slightly, which adds to the error of any difference between the runs, and can by itself fail a check.", "One atom of Co took the place of one of Al or Nb or C in a supercell of 112 atoms that repeats every 8.3 Å, and the atoms were relaxed in the fixed cell. Each of five unlike sites was calculated.", "An element's sites are numbered in the order in which the structure lists them."], "caution": "Some of these results are doubtful; see the notes after them.", "structure": {"cell": {"a": 3.142, "c": 24.278}, "sites": [["Nb", "4e", 0, 0, 0.157], ["Nb", "4f", "1/3", "2/3", 0.0551], ["Al", "2c", "1/3", "2/3", 0.25], ["C", "2a", 0, 0, 0], ["C", "4f", "1/3", "2/3", 0.6083]], "relaxed_in": "r²SCAN", "starting_structure": "a calculated one from the Materials Project"}, "values": {"replaces": "Al", "heat_of_solution_from_its_element_eV": 0.68, "chemical_potential_of_the_replaced_atom_for_that_heat_from_its_element_eV": -0.49, "heat_of_solution_at_saturation_eV": 1.45, "change_of_volume_Å3_per_solute_atom": -1.7, "solute_moment_μB": 1.9}, "ground_state": {"method": "r²SCAN", "program": "dft", "energy_above_hull_meV_per_atom": 12, "magnetic_order": "none"}, "notes_on_the_results": {"notes": ["Its heat of solution on Al is 0.68 eV, counted from ferromagnetic fcc Co (space group Fm-3m, lower in r²SCAN than its usual form). That is for the growth of the host that favours the solute most, with a chemical potential, counted from the element at 0 K, of −0.49 eV for Al, in equilibrium with solid NbAl₃ from the Materials Project, solid Nb₃Al₂C from the Materials Project and solid Nb₆C₅ (structure by analogy). The heat would be 1.94 eV on Nb1, 2.14 eV on C1, 2.52 eV on C2 and 3.15 eV on Nb2, in the growth that favours each. At saturation the heat on Al is 1.45 eV, with chemical potentials, counted from the elements at 0 K, of −0.78 eV for Co and −0.49 eV for Al, in equilibrium with solid NbAl₃ from the Materials Project, solid Nb₃Al₂C from the Materials Project, solid Nb₆C₅ (structure by analogy) and solid Nb₃CoAl₂C (structure by analogy). That heat depends on how stable solid Nb₆C₅ and solid Nb₃CoAl₂C really are, for which only a predicted structure was used. The higher the heat at saturation, the less dissolves. r²SCAN puts the magnetic metal Co too low in energy beside many of its compounds, so a heat that is counted from it may be some tenths of an eV too high, above all where the solute loses its moment.", "With the Co on Al, relaxing moves the nearest atoms: 6 Nb by 0.01 Å inwards; 6 Al by 0.08 Å inwards on average. The Co ends 0.08 Å off the site, and as nearest neighbours has 6 Nb at 2.85 to 2.91 Å and 6 Al at 2.96 to 3.15 Å. By the cell's stress and the host's bulk modulus, each atom of Co would shrink the crystal by 1.7 Å³, or 13% of a mean atom's volume. The Co has a moment of 1.95 μB. A real solute's may fluctuate or be screened, which this calculation can't show, and its size and heat depend on it. The cell has a net moment of 1.96 μB, along the solute's.", "On Nb1 the Co would change the volume by −3.7 Å³, has a moment of 1.05 μB, and has 3 C at 1.99 Å. On C1 it would change the volume by +4.5 Å³, has next to no moment, and has 6 Nb at 2.33 Å. On C2 it would change the volume by +7.4 Å³, has next to no moment, and has 6 Nb at 2.26 to 2.39 Å. On Nb2 it would change the volume by −3.9 Å³, has a moment of 1.98 μB, and has 6 C at 2.25 Å.", "No site between the atoms was calculated. Each cell was relaxed again after the Co had been pushed 0.3 Å off its place, so that no symmetry could hold it. That lowered the cell's energy by 0.23 eV for the lone Co on Al, and the results above are for that form. A lower form may still have been missed. Zero-point motion and the entropy of vibrations are left out."]}, "run_times": {"this_property": ["Choice of a supercell, 2 runs: 1 to 2 s each on 16 vCPUs (AMD EPYC).", "r²SCAN single point (16 atoms, 1,029 k-points): 64 s on 16 vCPUs (AMD EPYC).", "r²SCAN single point, 11 runs: from 63 s (16 atoms, 1,029 k-points) to 11 min (112 atoms, 32 k-points, spin-polarised) on 16 vCPUs (AMD EPYC), summing to 45 min.", "r²SCAN single point (112 atoms, 147 k-points, spin-polarised): 30 min on 32 vCPUs (Intel Xeon).", "r²SCAN relaxation in a fixed cell, 22 runs (112 atoms, 32 k-points): from 47 s (4 steps) to 13 min (spin-polarised, 8 steps) on 16 vCPUs (AMD EPYC), summing to 78 min.", "r²SCAN single point, 2 runs (112 atoms, spin-polarised): 15 min (32 k-points) and 56 min (147 k-points) on 16 vCPUs (AMD EPYC).", "r²SCAN relaxation in a fixed cell (112 atoms, 32 k-points, spin-polarised, 5 steps): 36 min on 16 vCPUs (AMD EPYC).", "Together these used 78 vCPU-hours.", "Its runs, timed or not, include those on the perfect crystal, but not any shared ones behind its elements' energies and its competing phases."]}}